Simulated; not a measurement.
{"formula": "YSc2AlN", "space_group": "P4/mmm", "property": "electric field gradients and quadrupole couplings", "method": {"name": "r²SCAN", "program": "dft", "known_error": "In our tests on 74 crystals, 83 quadrupole couplings of various elements lay typically 10% from the measured ones, and within 25% four times in five, though small ones can be far off."}, "notes": ["The gradients are for atoms at rest. Vzz is the tensor's principal value of largest size. A coupling is the size of eQVzz/h, for the isotope's tabulated quadrupole moment Q (Stone, IAEA, INDC(NDS)-0833, 2021)."], "caution": "Some of these results are doubtful; see the notes after them.", "structure": {"cell": {"a": 4.445, "c": 4.718}, "sites": [["Y", "1a", 0, 0, 0], ["Sc", "2e", 0, 0.5, 0.5], ["Al", "1c", 0.5, 0.5, 0], ["N", "1b", 0, 0, 0.5]], "relaxed_in": "r²SCAN", "starting_structure": "a calculated one from the Alexandria database"}, "values": {"sites": {"Y": {"Vzz_1e21_V_per_m2": -12.9, "asymmetry": 0.0}, "Sc": {"Vzz_1e21_V_per_m2": -8.01, "asymmetry": 0.01, "isotope": "45Sc", "quadrupole_coupling_size_MHz": 42.6, "highest_NQR_line_MHz": 9.13}, "Al": {"Vzz_1e21_V_per_m2": 0.78, "asymmetry": 0.0, "Vzz_axis": "along c", "isotope": "27Al", "quadrupole_coupling_size_MHz": 2.76, "highest_NQR_line_MHz": 0.829}, "N": {"Vzz_1e21_V_per_m2": -0.49, "asymmetry": 0.0, "isotope": "14N", "quadrupole_coupling_size_MHz": 0.24, "highest_NQR_line_MHz": 0.18}}}, "ground_state": {"method": "r²SCAN", "program": "dft", "energy_above_hull_meV_per_atom": 31, "magnetic_order": "none"}, "notes_on_the_results": {"notes": ["By Löwdin's projections, Al's p orbital along the axis of Vzz holds 0.94 electrons, and the two across it 0.93 each on average. These counts move charge from anions to cations, so they compare only between sites with like neighbours, and to about 0.03 electron. In our tests an imbalance of under 0.2 electron followed the gradient poorly.", "At Y, Sc and N, a coarser mesh of k-points may change the gradient by up to a quarter, or by 0.04 × 10²¹ V/m² where it is small."]}, "run_times": {"this_property": ["r²SCAN single point with electric field gradients, 2 runs (5 atoms): 11 s (2,016 k-points) and 21 s (3,888 k-points) on 4 vCPUs (AMD EPYC).", "r²SCAN single point (5 atoms, 896 k-points): 11 s on 4 vCPUs (AMD EPYC).", "Together these used 2.9 vCPU-minutes."]}}